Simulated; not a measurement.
{"formula": "VMn2Fe5", "space_group": "I4/mmm", "property": "plasma frequency and Fermi velocity", "method": {"name": "r²SCAN", "program": "The DFT code and BoltzTraP2 26.3.1", "known_error": "In our tests on 28 metals, its plasma frequencies missed the measured ones by 13% in the median and were mostly too high, most of all in the magnets Fe and FeSn, at 1.7 and 2.6 times the measured."}, "notes": ["BoltzTraP2 interpolated the bands from 187 irreducible k-points. The sums over the Fermi surface are at 300 K, without spin–orbit coupling. The plasma frequency is Drude's, unscreened. All electrons are taken to have one mean free path λ, which isn't calculated. Correlations that make electrons heavier are left out.", "These are the figures of the magnetic order that is given, and can change much with that order.", "The remaining notes are on the crystal's structure and ground state.", "r²SCAN puts the magnetic metals Cr, Fe and Co too low in energy beside many of their compounds, so one that has been made can seem unstable, most of all where that element is among its competing phases.", "r²SCAN can give a metal moments that are too large, or that the real one lacks, and can choose the wrong order."], "values": {"plasma_frequency_eV": 3.66, "rms_fermi_velocity_1e5_m_per_s": 2.98, "resistivity_times_mean_free_path_1e-16_ohm_m2": 13.3, "lowest_plasma_frequency_eV": 3.1, "highest_plasma_frequency_eV": 3.9, "resistivity_times_mean_free_path_along_best_axis_1e-16_ohm_m2": 11.3, "resistivity_times_mean_free_path_along_worst_axis_1e-16_ohm_m2": 20.5, "spin_polarisation_of_current_percent": 17}, "structure": {"cell": {"a": 4.062, "c": 11.98}, "sites": [["V", "2a", 0, 0, 0], ["Mn", "4e", 0, 0, 0.2516], ["Fe", "2b", 0, 0, 0.5], ["Fe", "8g", 0, 0.5, 0.1185]], "relaxed_in": "r²SCAN", "starting_structure": "a calculated one from the Alexandria database"}, "ground_state": {"method": "r²SCAN", "program": "dft", "energy_above_hull_meV_per_atom": 125, "magnetic_order": "ferrimagnetic"}, "notes_on_the_results": {"notes": ["The plasma frequency is 3.90 eV in the ab plane and 3.10 along c, with a root mean square of 3.66.", "The resistivity times λ is 11.3 × 10⁻¹⁶ Ω m² in the ab plane and 20.5 along c, with a harmonic mean of 13.3.", "The mean plasma frequency is 2.80 eV for the majority spin and 2.35 eV for the minority spin, which add in squares. In these sums the two spins have 0.10 and 0.61 states per eV and atom, with root-mean-square velocities of 6.13 and 2.06 × 10⁵ m/s. With one relaxation time, the current's spin polarisation is 17%, in favour of the majority spin."]}, "run_times": {"this_property": ["r²SCAN single point with band energies, 3 runs (8 atoms, 864 k-points, spin-polarised): from 12 s (bands at 87 k-points) to 24 s (bands at 320 k-points) on 16 vCPUs (AMD EPYC), summing to 49 s.", "BoltzTraP2, band interpolation and Boltzmann transport, 2 runs (8 atoms, 16 bands): 15 s (187 irreducible k-points) and 18 s (87 irreducible k-points) on 4 vCPUs (AMD EPYC).", "Together these used 15 vCPU-minutes."]}}